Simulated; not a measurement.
{"formula": "Hf2TiN2", "space_group": "Pnma", "property": "relaxed structure and formation energy", "method": {"name": "r²SCAN", "program": "dft", "known_error": "On compounds other than oxides and halides in our tests, it missed measured formation enthalpies by 0.06 eV per atom and volumes by 1.6% on average. Its competing phases and elements may have used any of our builds. Put on one zero, their energies agreed within 0.13 meV per atom in nine of ten, but about one magnetic run in fifty ended in another state."}, "notes": ["A learned potential took the relaxation's first steps, and DFT finished it. No distortion of lower symmetry was looked for, except any that an order of spins or orbitals brings, so the crystal may be unstable against one.", "The values with spin–orbit coupling rest on a further run, with no atom moved. All the others leave it out.", "The hull is built from a list of measured and predicted phases of these elements, in the same method. Most of those were relaxed by a learned potential and then loosely by DFT, which in a few left the potential's cell as it was.", "In our tests the cohesive energies of 22 transition metals missed by 0.4 eV per atom on average, and a compound carries its elements' errors in proportion.", "The states at the Fermi level are averaged over about 0.1 eV.", "A label such as Hf1 counts that element's sites, in the structure's order.", "The formation energy is relative to hcp Hf, ω-Ti (lower in r²SCAN than its usual form) and N₂ molecules."], "structure": {"cell": {"a": 6.133, "b": 4.629, "c": 9.153}, "sites": [["Hf", "4c", 0.0685, 0.25, 0.2267], ["Hf", "4c", 0.1584, 0.25, 0.568], ["Ti", "4c", 0.1726, 0.25, 0.8938], ["N", "4c", 0.3602, 0.25, 0.0777], ["N", "4c", 0.4149, 0.25, 0.744]], "relaxed_in": "r²SCAN", "before_relaxation": {"source": "a calculated one from the Alexandria database", "space_group": "Pnma", "cell": {"a": 6.17, "b": 4.623, "c": 9.208}, "sites": [["Hf", "4c", 0.0715, 0.25, 0.2285], ["Hf", "4c", 0.1545, 0.25, 0.5712], ["Ti", "4c", 0.17, 0.25, 0.8948], ["N", "4c", 0.3607, 0.25, 0.0782], ["N", "4c", 0.4122, 0.25, 0.7443]]}}, "values": {"formation_energy_eV_per_atom": -1.615, "energy_above_hull_meV_per_atom": 27, "cohesive_energy_eV_per_atom": 7.01, "band_gap_eV": 0.0, "states_at_fermi_level_per_eV_per_atom": 0.35, "unenhanced_sommerfeld_coefficient_mJ_per_K2_per_mol_of_atoms": 0.82, "density_g_per_cm3": 11.06, "volume_Å3_per_atom": 12.99, "magnetic_order": "none", "formation_energy_with_spin_orbit_eV_per_atom": -1.613, "band_gap_with_spin_orbit_eV": 0.0, "states_at_fermi_level_with_spin_orbit_per_eV_per_atom": 0.35, "dimensions_of_bonding": 3, "is_polar": false, "nearest_neighbours_Å": {"Ti–N": 2.02, "Hf–N": 2.2}, "neighbours": {"Hf1": "4 N (1 at 2.20, 1 at 2.25 and 2 at 2.32 Å), 5 Ti (2 at 2.96, 1 at 3.11 and 2 at 3.20 Å) and 8 Hf (7 at 3.10 to 3.29 and 1 at 3.69 Å)", "Hf2": "5 N at 2.25 to 2.32 Å, 5 Ti (1 at 2.98, 3 at 3.00 and 1 at 3.17 Å) and 8 Hf (7 at 3.17 to 3.29 and 1 at 3.69 Å)", "Ti": "3 N (2 at 2.02 and 1 at 2.04 Å) and 10 Hf at 2.96 to 3.20 Å", "N1": "1 Ti at 2.04 Å and 5 Hf at 2.20 to 2.32 Å", "N2": "2 Ti at 2.02 Å (176° apart) and 4 Hf (1 at 2.25, 1 at 2.28 and 2 at 2.32 Å)"}, "shortest_distances_of_other_pairs_Å": {"Ti–Ti": 3.69}, "lowest_mixture_of_other_formulas": [{"formula": "Hf3N2", "space_group": "R-3m", "share_of_atoms": 0.5, "formation_energy_eV_per_atom": -1.608, "structure_is_from": "the Materials Project"}, {"formula": "HfTi2N2", "space_group": "Immm", "share_of_atoms": 0.5, "formation_energy_eV_per_atom": -1.675, "structure_is_from": "Alexandria"}], "energy_above_that_mixture_meV_per_atom": 27}, "notes_on_the_results": {"notes": ["Through its 4 N, Hf1 shares edges with 4 Hf, and corners with 6 Hf (Hf–N–Hf 88 to 179°) and 6 Ti. Through its 5 N, Hf2 shares edges with 6 Hf and 2 Ti, and corners with 6 Hf (Hf–N–Hf 91 to 179°) and 3 Ti. Through its 3 N, Ti shares edges with 2 Hf, and corners with 9 Hf and 2 Ti (Ti–N–Ti 176°).", "Another structure of this formula, one from Alexandria in space group C2/m, lies 2 meV per atom above the crystal, which counts as a tie, and has nearly the same volume.", "No lower state came from starting with parallel or opposed spins."]}, "run_times": {"relaxation_and_ground_state": ["The learned potential PET-MAD, first guess at the structure, which DFT may not use (20 atoms): 15 s on 4 vCPUs (AMD EPYC).", "r²SCAN single point, 3 runs (20 atoms): from 23 s (128 k-points, light settings) to 25 s (36 k-points, spin-polarised) on 4 vCPUs (AMD EPYC), summing to 72 s.", "r²SCAN single point, 9 runs: from 12 s (20 atoms, 120 k-points, spin-polarised, light settings) to 41 s (40 atoms, 64 k-points, spin-polarised, light settings) on 16 vCPUs, summing to 3.5 min.", "r²SCAN relaxation, 2 runs (20 atoms): 27 s (336 k-points, 4 steps) and 29 s (140 k-points, 8 steps) on 16 vCPUs (AMD EPYC).", "r²SCAN single point with band energies (20 atoms, 180 k-points, bands at 170 k-points): 36 s on 16 vCPUs (AMD EPYC).", "r²SCAN single point with density of states (20 atoms, 108 k-points, 864-point k-mesh for the density of states): 27 s on 16 vCPUs (AMD EPYC).", "r²SCAN+SOC single point with density of states (20 atoms, 108 k-points, 864-point k-mesh for the density of states): 97 s on 16 vCPUs (AMD EPYC).", "Together these used 2.0 vCPU-hours."]}}